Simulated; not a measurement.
{"material": "amorphous Ge₃₆As₂₀Se₂₅Te₁₉", "family": "selector and phase-change alloys", "design": {"base": "Ge", "second": "As", "second_percent": 20, "third": "Se", "third_percent": 25, "fourth": "Te", "fourth_percent": 19}, "nominal_atomic_percent": {"As": 20.0, "Ge": 36.0, "Se": 25.0, "Te": 19.0}, "method": "One cell of this glass, which learned potentials quenched from the melt and DFT then relaxed. One cell's values scatter about the glass's. The melts were cooled under a load, which was chosen to bring six trial glasses near their measured densities. So fast a quench leaves more disorder than a real glass has, and the composition may really crystallise or unmix. VASP then calculated the cells in r²SCAN+rVV10 at one k-point, without spin. A cell counts as relaxed if no force is over 0.15 eV/Å. A learned potential proposes how the ions follow a strain or a field, and directions in which it slides are pinned. That can leave one cell's modulus a fifth too high. The moduli are Voigt's averages, an upper bound. Neighbours are counted within 0.4 Å of the sum of their covalent radii but not across four-membered rings, and their means are over the atoms. The mean bond length averages each kind of bond's median. The formation energy is from the elements' crystals and molecules, whose runs had their own cutoff and k-meshes, with no correction. The electrons' responses are plain r²SCAN's. The spectrum is of independent electrons on a finer mesh, with the empty bands raised by HSE06's shift. Tauc's line is fitted where α is 100,000 to 400,000 per cm. The index is at 1550 nm, from that spectrum alone. The index leaves out the defects' absorption, below the Tauc gap or under 0.25 eV in r²SCAN. A nearly gapless cell's index can be a fifth from the others'.", "check_against_measurements": {"summary": "Against measurements on chalcogenide films and glasses, this method's mean error, and its root-mean-square error in a change, were: density 3% low and 4% (32 cases, and 1 with no value); Young's modulus 14% low and 20% (32 cases); index 7% high and 11% (18 cases); dielectric constant κ 4% high and 24% (8 cases, and 2 with no value); Tauc gap 22% low and 29% (27 cases). Over amorphous materials of all sorts, they were 1% high and 2% for 50 bond lengths, and 1% high and 13% for 53 coordination numbers. Between like materials the Tauc gap did no better than predicting no change. There were too few cases to judge dielectric constant κ. No formation energy or thermal conductivity was compared.", "properties": {"density": {"bar": "met", "least_change_taken_as_resolved": "10%"}, "Young's modulus": {"bar": "missed, with an error in a change of 20%, against a bar of 13% and 44% for predicting no change", "least_change_taken_as_resolved": "22%"}, "refractive index": {"bar": "missed, with an error in a change of 11%, against a bar of 3.5% and 22% for predicting no change", "least_change_taken_as_resolved": "13%"}, "mean bond length": {"bar": "missed, with an error in a change of 2.7% among films, against a bar of 2% and 22% for predicting no change", "least_change_taken_as_resolved": "4%"}, "mean coordination number": {"bar": "missed, with an error in a change of 13% (15% among films), against a bar of 10% and 69% for predicting no change", "least_change_taken_as_resolved": "17%"}}, "failed": {"Tauc gap, between like materials": "an error in a change of 29%, against a bar of 9% and 24% for predicting no change"}}, "atoms_in_the_cell": {"As": 20, "Ge": 36, "Se": 25, "Te": 19}, "density_g_per_cm3": 4.881, "youngs_modulus_gpa": 26.751, "mean_coordination": 2.92, "mean_bond_length_angstrom": 2.508, "formation_energy_ev_per_atom": -0.007, "static_dielectric_constant": 19.645, "refractive_index": 3.818, "tauc_gap_ev": 0.626, "bulk_modulus_gpa": 22.257, "shear_modulus_gpa": 10.291, "electronic_dielectric_constant": 12.122, "hse06_gap_between_levels_at_gamma_ev": 0.619, "failures": [], "structure_from_the_learned_potential": {"cubic_cell_side_angstrom": 14.221, "positions_angstrom": {"As": [[1.176, 7.173, 11.632], [4.817, 4.155, 3.597], [8.231, 7.901, 13.564], [9.115, 9.509, 5.8], [6.923, 10.755, 8.851], [8.41, 5.402, 13.765], [6.992, 14.177, 9.489], [0.496, 8.231, 6.981], [5.13, 0.15, 7.888], [1.105, 2.676, 10.788], [3.698, 0.085, 11.752], [5.968, 4.804, 13.431], [5.402, 5.629, 5.485], [3.052, 3.199, 9.36], [13.711, 0.504, 5.057], [1.077, 13.892, 9.101], [2.606, 2.139, 12.702], [7.858, 5.927, 5.392], [7.596, 0.996, 13.31], [12.847, 9.442, 7.968]], "Ge": [[12.033, 4.176, 8.15], [8.792, 7.483, 7.253], [3.497, 11.818, 0.963], [11.445, 14.022, 13.752], [8.85, 11.255, 7.447], [11.238, 10.277, 12.905], [4.881, 1.947, 5.866], [1.763, 10.914, 9.782], [13.065, 9.29, 3.153], [4.734, 11.73, 7.753], [7.071, 3.747, 2.75], [12.842, 2.821, 4.741], [3.299, 0.73, 9.415], [8.474, 7.212, 11.219], [4.2, 10.787, 3.14], [0.416, 10.29, 14.142], [0.906, 8.68, 4.518], [2.381, 8.814, 8.534], [6.636, 13.697, 0.84], [5.935, 1.118, 11.427], [0.238, 4.832, 11.616], [13.383, 2.622, 0.873], [0.266, 1.151, 7.331], [9.926, 10.442, 10.83], [2.184, 7.09, 13.946], [13.165, 11.829, 7.111], [0.88, 5.746, 7.724], [0.798, 1.012, 14.024], [1.636, 13.538, 1.461], [7.026, 12.151, 4.127], [6.657, 2.88, 0.491], [3.53, 5.901, 2.469], [11.506, 9.311, 5.889], [8.293, 3.598, 6.456], [6.655, 8.339, 8.329], [10.533, 0.695, 7.005]], "Se": [[13.694, 3.983, 2.839], [10.11, 8.287, 9.811], [13.44, 10.426, 12.095], [13.231, 5.719, 9.623], [9.857, 4.828, 8.426], [0.188, 8.065, 0.781], [13.069, 4.881, 6.132], [12.385, 11.269, 4.755], [10.61, 11.901, 0.261], [2.748, 6.774, 9.867], [13.516, 14.139, 12.524], [14.104, 11.895, 1.616], [9.335, 5.026, 11.571], [6.234, 7.187, 10.373], [5.64, 11.817, 14.097], [4.11, 11.465, 10.128], [2.605, 10.583, 13.33], [4.812, 12.973, 4.137], [8.333, 13.181, 2.386], [10.485, 2.429, 5.109], [8.154, 13.109, 6.093], [5.679, 3.954, 7.245], [2.397, 10.532, 4.669], [11.805, 7.53, 4.381], [12.444, 1.833, 8.566]], "Te": [[5.827, 3.717, 11.046], [8.72, 5.723, 2.943], [8.654, 1.909, 8.748], [4.284, 7.99, 1.112], [11.379, 1.173, 1.708], [4.75, 1.254, 1.215], [6.529, 9.631, 3.588], [2.128, 4.674, 0.668], [7.314, 1.784, 4.469], [1.922, 6.299, 4.495], [7.485, 10.976, 11.387], [9.863, 0.908, 11.974], [10.793, 8.017, 14.089], [12.484, 4.289, 13.243], [4.44, 8.618, 6.932], [1.81, 12.129, 7.243], [10.733, 12.194, 9.031], [1.823, 0.598, 3.804], [2.033, 2.99, 6.91]]}}, "structure_relaxed_by_dft": {"cubic_cell_side_angstrom": 14.253, "positions_angstrom": {"As": [[0.908, 7.242, 11.692], [4.793, 4.186, 3.508], [8.344, 7.823, 13.613], [9.073, 9.63, 5.881], [6.951, 10.882, 8.933], [8.514, 5.313, 13.741], [7.101, 0.02, 9.503], [0.443, 8.208, 6.952], [5.21, 0.23, 7.902], [1.141, 2.714, 10.868], [3.733, 0.06, 11.78], [6.006, 4.815, 13.458], [5.388, 5.73, 5.342], [3.087, 3.24, 9.403], [13.783, 0.494, 5.07], [1.098, 14.032, 9.109], [2.657, 2.142, 12.769], [7.856, 5.98, 5.299], [7.571, 0.892, 13.413], [12.823, 9.443, 7.933]], "Ge": [[12.083, 4.16, 8.092], [8.742, 7.544, 7.261], [3.48, 11.721, 1.11], [11.49, 13.992, 13.831], [8.905, 11.421, 7.531], [11.286, 10.258, 12.946], [4.895, 2.05, 5.902], [1.782, 10.967, 9.793], [12.991, 9.315, 3.104], [4.831, 11.863, 7.724], [7.079, 3.758, 2.722], [12.868, 2.792, 4.698], [3.36, 0.774, 9.447], [8.492, 7.222, 11.23], [4.194, 10.776, 3.331], [0.385, 10.356, 14.219], [0.829, 8.698, 4.479], [2.309, 8.854, 8.553], [6.597, 13.669, 1.011], [5.984, 1.091, 11.486], [0.19, 4.865, 11.642], [13.503, 2.589, 0.86], [0.308, 1.249, 7.322], [9.973, 10.461, 10.88], [2.218, 7.279, 13.82], [13.138, 11.857, 7.079], [0.9, 5.782, 7.837], [0.864, 0.959, 14.073], [1.662, 13.511, 1.525], [7.329, 11.846, 4.212], [6.654, 2.84, 0.47], [3.555, 5.985, 2.363], [11.459, 9.34, 5.87], [8.287, 3.646, 6.439], [6.648, 8.456, 8.397], [10.431, 0.636, 7.085]], "Se": [[13.892, 3.922, 2.827], [10.086, 8.32, 9.795], [13.476, 10.53, 12.145], [13.238, 5.703, 9.583], [9.96, 4.972, 8.309], [0.179, 8.128, 0.792], [13.14, 4.825, 6.071], [12.318, 11.328, 4.725], [10.613, 11.862, 0.294], [2.6, 6.862, 10.017], [13.559, 14.097, 12.608], [14.097, 11.924, 1.679], [9.319, 4.992, 11.477], [6.234, 7.316, 10.461], [5.608, 11.802, 14.241], [4.168, 11.464, 10.094], [2.555, 10.707, 13.383], [5.048, 12.855, 4.132], [8.398, 13.261, 2.42], [10.526, 2.344, 5.08], [8.213, 13.313, 6.253], [5.659, 4.1, 7.217], [2.236, 10.648, 4.661], [11.661, 7.575, 4.309], [12.538, 1.869, 8.589]], "Te": [[5.835, 3.695, 11.115], [8.668, 5.8, 2.827], [8.72, 2.016, 8.876], [4.523, 8.034, 1.041], [11.512, 1.153, 1.737], [4.724, 1.237, 1.26], [6.078, 8.971, 3.346], [2.101, 4.813, 0.553], [7.335, 1.803, 4.419], [2.082, 6.415, 4.485], [7.529, 11.052, 11.461], [9.817, 0.836, 12.083], [10.954, 7.943, 14.065], [12.477, 4.158, 13.245], [4.402, 8.407, 7.05], [1.78, 12.201, 7.316], [10.865, 12.233, 9.134], [1.882, 0.509, 3.888], [2.107, 3.066, 6.921]]}}, "run_times": ["melt and quench on a learned NEP in LAMMPS, and an anneal on PET-MAD-S 1.6, 6 runs (100 atoms): 931 to 1,158 s each on 4 vCPUs (AMD EPYC).", "r²SCAN+rVV10 relaxation in VASP, 6 runs (100 atoms): 405 to 1,024 s each on 16 vCPUs (AMD EPYC, Intel Xeon).", "r²SCAN response to a field in VASP, 4 runs (100 atoms): 1,106 to 2,224 s each on 16 vCPUs (AMD EPYC, Intel Xeon).", "r²SCAN+rVV10 force constants in VASP, 4 runs (100 atoms): 644 to 873 s each on 16 vCPUs (AMD EPYC).", "r²SCAN+rVV10 elastic constants in VASP, 6 runs (100 atoms): 585 to 932 s each on 16 vCPUs (AMD EPYC, Intel Xeon).", "HSE06 levels in VASP, 4 runs (100 atoms): 173 to 251 s each on 16 vCPUs (AMD EPYC).", "r²SCAN optical spectrum in VASP, 4 runs (100 atoms): 419 to 766 s each on 16 vCPUs (AMD EPYC)."]}